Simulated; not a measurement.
{"material": "amorphous SiO₂/largely crystalline HfO₂ with an oxide layer of 75% Al and 25% Po", "family": "dipole layers between amorphous silica and largely crystalline hafnia", "design": {"dopant": "Po", "codopant": "Al", "share": 75}, "added_cations_1e14_per_cm2": {"Al": 5.44, "Po": 1.81}, "method": "Learned potentials made this structure. NEP89 quenched the two films, and PET-MAD relaxed them, and then, with every mass set to 25 u, melted the middle of the stack at 5000 K, held it at 3200 K for 4.5 ps, cooled it to 1400 K in 9 ps and then to 100 K, and relaxed it. r²SCAN at 500 eV (PAW, Γ point, dipole correction) then relaxed it for up to 12 steps, towards 0.12 eV/Å. Atoms tagged 0 stayed where the potentials put them, and those tagged 2 moved as one body. The undoped stacks' and crystalline oxides' values were calculated beforehand in the DFT code, with the same PAW files. A threshold shift is the vacuum step of a blank, which is the same stack with a layer of HfO₂, less this stack's.", "check_against_measurements": "This method missed its check: for six elements, differences between mean shifts were 0.32 V off, where 0.25 was allowed and predicting no change gives 0.44. That supports a large change's direction, and not its size. The other quantities are unchecked. Measured with Al alone, in other stacks: +40 mV for each 10¹⁴/cm² (Suarez-Segovia et al., IEEE Electron Device Letters), and +0.12 V for 0.56 nm of its oxide (Zheng et al., IEEE Transactions on Electron Devices, 2022). No measured shift was compared for Po.", "limits": "There is no silicon channel, gate metal or fixed charge, and the layer was put at the interface by hand. The potentials have no explicit long-range electrostatics. PET-MAD's energies favour large dipoles more than r²SCAN's do, so it probably exaggerates differences between layers. The slab's free faces can set its gap. The melt's height is fixed by an assumed volume for each oxide, which the added thickness mostly repeats.", "note": "This is one small glass. Its step scatters from glass to glass by 0.6 to 1.2 V, depending on the layer, so only the mean of many is a prediction. A state's shares are as the DFT code divides it among the atoms, and another division would give other shares.", "zero_of_the_shifts": "The blank only adds HfO₂ to HfO₂, which should shift nothing, yet its vacuum step lies 0.26 ± 0.05 V from that of the stack with no layer, for an unknown cause. So the zero of these shifts is unsure by about that much, and those from the blank were mostly more negative than the measured ones.", "threshold_shift_of_all_cells_V": {"mean": -0.368, "standard_error": 0.079, "cells": 126, "mean_from_the_stack_with_no_layer": -0.106}, "r2SCAN": {"vacuum_step_hafnia_less_silica_eV": -0.462, "slab_gap_eV": 2.617, "highest_filled_state_shares": {"Si": 0.0, "O": 0.95, "Hf": 0.05, "Po": 0.0, "Al": 0.0}, "lowest_empty_state_shares": {"Si": 0.01, "O": 0.47, "Hf": 0.08, "Po": 0.43, "Al": 0.01}, "threshold_shift_V": -1.165, "largest_force_left_eV_per_angstrom": 0.103, "dopants": {"Al": {"effective_coordination_number": 4.08, "oxygen_bond_angstrom": 1.784, "share_of_its_oxygens_on_Si": 0.1, "share_of_its_oxygens_on_Hf": 0.86}, "Po": {"effective_coordination_number": 3.78, "oxygen_bond_angstrom": 2.077, "share_of_its_oxygens_on_Si": 0.25, "share_of_its_oxygens_on_Hf": 0.75}}, "Si_O_Si_bridges": 45, "oxygens_on_one_Si": 6, "O_O_bonds": 0}, "structure_from_the_learned_potentials": {"cell_angstrom": [10.5, 10.5, 29.0], "elements": "Si Si O O Si O O Si O Si Si Si O O O O Si Si O O O O Si O O O O O Si O Si O O O O O Si O Si O Si O O O O O O O O O Si O Si Si Si Si O Si O O O O O Si Si O O O O O O Si O O O O O O Hf O O O O O Hf O O Hf O Hf O O Hf O O O Hf Hf O Hf Hf O O Hf O O O O Hf Hf O Hf Hf Hf O O O O Hf O O O O O O O Hf O Hf Hf O O Hf O O O O Hf Hf Hf O Hf O O Po Al Al O Po O O Al O O O O O Al O O O O Al O Al", "tags": "100111101110010111010010101001011010100111000111111010001110000100111010112212212112222221111121121222211212222121211112221111112122212121211122111111111111111111111", "positions_angstrom": [[6.111, 3.691, 13.663], [10.06, 7.42, 6.384], [2.42, 7.739, 7.522], [3.71, 8.081, 9.826], [2.328, 1.537, 12.191], [0.613, 3.426, 9.554], [6.131, 5.708, 10.18], [6.4, 3.985, 6.93], [5.619, 10.211, 10.613], [4.788, 1.144, 13.972], [8.055, 2.542, 11.592], [7.18, 6.887, 6.077], [9.618, 8.591, 7.435], [5.307, 4.228, 12.362], [2.889, 2.609, 8.446], [0.713, 9.632, 10.127], [0.443, 3.54, 11.161], [7.415, 4.844, 9.627], [6.654, 5.325, 5.987], [9.658, 2.68, 11.656], [2.307, 5.9, 5.726], [6.117, 7.909, 5.347], [4.916, 5.095, 11.088], [0.992, 3.598, 6.92], [4.081, 4.157, 10.102], [8.722, 7.001, 5.518], [10.12, 7.545, 10.822], [6.251, 1.048, 8.494], [8.091, 9.01, 7.8], [8.451, 6.253, 15.129], [3.432, 8.661, 8.372], [2.333, 0.956, 10.66], [3.85, 1.583, 12.72], [0.709, 1.144, 8.367], [7.392, 3.549, 10.548], [4.889, 4.062, 7.499], [9.522, 6.129, 11.171], [2.571, 5.163, 8.2], [4.986, 8.916, 5.972], [2.017, 8.038, 11.834], [1.641, 0.224, 9.384], [10.413, 9.172, 12.826], [0.806, 8.001, 5.479], [0.138, 6.085, 7.144], [6.625, 2.439, 6.349], [7.185, 8.744, 12.137], [7.723, 1.105, 10.918], [8.498, 6.126, 12.431], [1.728, 3.049, 12.006], [8.759, 5.682, 9.826], [3.552, 7.824, 11.376], [2.778, 10.134, 8.365], [0.534, 8.696, 11.437], [1.266, 2.675, 8.255], [3.678, 4.028, 8.566], [6.469, 0.862, 6.869], [3.984, 6.294, 11.682], [5.825, 9.633, 12.103], [5.374, 2.544, 14.532], [7.447, 4.266, 8.129], [7.717, 10.283, 6.813], [4.834, 8.659, 7.578], [3.55, 8.438, 5.285], [6.89, 0.286, 9.792], [1.484, 5.181, 6.975], [7.299, 7.582, 7.563], [0.22, 5.1, 11.526], [7.844, 9.57, 9.288], [7.419, 2.941, 13.027], [5.354, 0.035, 5.944], [4.477, 8.728, 12.346], [2.321, 7.546, 5.907], [9.416, 2.366, 17.755], [2.6, 0.512, 20.035], [3.719, 4.237, 23.664], [6.164, 7.731, 23.712], [5.172, 2.583, 19.433], [6.484, 5.979, 21.9], [7.601, 0.731, 22.179], [8.658, 9.081, 17.467], [3.763, 5.976, 21.703], [4.239, 4.841, 17.721], [5.594, 10.365, 18.524], [9.018, 9.479, 21.703], [7.602, 4.23, 22.186], [8.972, 7.732, 23.66], [3.718, 0.732, 23.655], [2.353, 7.728, 22.181], [6.159, 0.727, 23.704], [9.918, 4.864, 15.767], [0.977, 2.414, 19.209], [4.094, 7.491, 15.353], [8.045, 7.24, 16.816], [0.901, 3.624, 16.396], [8.966, 0.733, 23.656], [7.832, 0.765, 19.87], [0.847, 1.658, 17.378], [10.266, 5.979, 23.288], [10.318, 4.813, 19.655], [2.353, 4.23, 22.186], [5.018, 9.477, 23.283], [6.483, 2.481, 21.897], [1.238, 9.48, 21.901], [3.38, 9.315, 16.166], [2.057, 10.374, 17.258], [6.163, 4.226, 23.715], [3.585, 8.472, 18.062], [9.012, 2.484, 21.703], [5.015, 5.978, 23.291], [2.349, 0.731, 22.184], [3.762, 2.487, 21.705], [6.189, 4.369, 18.795], [7.604, 7.729, 22.185], [9.032, 9.468, 19.457], [1.234, 5.979, 21.894], [0.588, 5.976, 14.577], [8.056, 8.636, 15.063], [6.876, 5.466, 17.273], [3.176, 2.378, 19.508], [8.97, 4.237, 23.661], [3.766, 9.477, 21.699], [1.232, 2.48, 21.894], [9.635, 6.096, 17.386], [0.083, 7.992, 19.23], [8.62, 3.517, 15.405], [7.698, 4.075, 20.016], [1.814, 9.39, 19.093], [7.451, 8.147, 19.717], [10.265, 9.479, 23.29], [3.357, 6.049, 19.482], [0.914, 7.727, 23.711], [0.909, 0.731, 23.713], [5.015, 2.48, 23.29], [6.031, 7.763, 16.968], [0.913, 4.227, 23.711], [2.766, 4.247, 20.098], [3.722, 7.73, 23.654], [5.632, 8.437, 18.806], [10.264, 2.48, 23.288], [5.113, 5.879, 16.179], [10.324, 0.122, 15.545], [9.603, 3.072, 19.681], [6.489, 9.478, 21.892], [9.012, 5.981, 21.703], [7.33, 7.289, 13.623], [2.482, 4.327, 16.994], [8.062, 2.369, 16.553], [6.823, 2.727, 17.737], [2.413, 6.642, 14.206], [4.134, 0.302, 15.175], [2.452, 7.692, 20.121], [0.711, 9.98, 14.159], [1.864, 8.703, 14.895], [5.298, 6.409, 19.409], [2.819, 2.586, 17.521], [6.053, 5.002, 14.642], [1.848, 5.79, 18.024], [0.247, 6.244, 18.772], [7.594, 0.809, 16.095], [5.932, 0.214, 13.284], [0.106, 0.053, 18.843], [1.535, 0.724, 13.3], [8.698, 10.059, 15.935], [3.178, 5.124, 15.489], [6.41, 1.356, 18.861]]}, "structure_after_r2SCAN": {"cell_angstrom": [10.5, 10.5, 29.0], "elements": "Si Si O O Si O O Si O Si Si Si O O O O Si Si O O O O Si O O O O O Si O Si O O O O O Si O Si O Si O O O O O O O O O Si O Si Si Si Si O Si O O O O O Si Si O O O O O O Si O O O O O O Hf O O O O O Hf O O Hf O Hf O O Hf O O O Hf Hf O Hf Hf O O Hf O O O O Hf Hf O Hf Hf Hf O O O O Hf O O O O O O O Hf O Hf Hf O O Hf O O O O Hf Hf Hf O Hf O O Po Al Al O Po O O Al O O O O O Al O O O O Al O Al", "tags": "100111101110010111010010101001011010100111000111111010001110000100111010112212212112222221111121121222211212222121211112221111112122212121211122111111111111111111111", "positions_angstrom": [[6.095, 3.567, 13.656], [10.06, 7.42, 6.384], [2.42, 7.739, 7.522], [3.718, 8.051, 9.813], [2.346, 1.455, 12.205], [0.645, 3.406, 9.578], [6.176, 5.656, 10.225], [6.4, 3.985, 6.93], [5.651, 10.141, 10.616], [4.818, 0.994, 13.963], [8.074, 2.487, 11.585], [7.18, 6.887, 6.077], [9.618, 8.591, 7.435], [5.291, 4.128, 12.355], [2.889, 2.609, 8.446], [0.733, 9.605, 10.124], [0.487, 3.499, 11.187], [7.444, 4.789, 9.646], [6.654, 5.325, 5.987], [9.674, 2.673, 11.66], [2.307, 5.9, 5.726], [6.117, 7.909, 5.347], [4.94, 5.04, 11.1], [0.992, 3.598, 6.92], [4.091, 4.141, 10.094], [8.722, 7.001, 5.518], [10.158, 7.486, 10.751], [6.251, 1.048, 8.494], [8.091, 9.01, 7.8], [8.399, 6.0, 15.177], [3.432, 8.661, 8.372], [2.337, 0.942, 10.651], [3.869, 1.465, 12.725], [0.709, 1.144, 8.367], [7.396, 3.468, 10.525], [4.889, 4.062, 7.499], [9.594, 6.074, 11.171], [2.571, 5.163, 8.2], [4.986, 8.916, 5.972], [2.02, 7.956, 11.808], [1.636, 0.216, 9.382], [10.416, 9.076, 12.8], [0.806, 8.001, 5.479], [0.138, 6.085, 7.144], [6.625, 2.439, 6.349], [7.145, 8.546, 12.148], [7.755, 1.052, 10.912], [8.621, 6.075, 12.464], [1.744, 2.975, 12.06], [8.813, 5.575, 9.856], [3.557, 7.776, 11.364], [2.778, 10.134, 8.365], [0.551, 8.632, 11.409], [1.266, 2.675, 8.255], [3.678, 4.028, 8.566], [6.469, 0.862, 6.869], [4.017, 6.25, 11.678], [5.86, 9.514, 12.096], [5.382, 2.407, 14.527], [7.447, 4.266, 8.129], [7.717, 10.283, 6.813], [4.834, 8.659, 7.578], [3.55, 8.438, 5.285], [6.888, 0.262, 9.792], [1.484, 5.181, 6.975], [7.299, 7.582, 7.563], [0.315, 5.071, 11.54], [7.852, 9.557, 9.284], [7.421, 2.872, 13.01], [5.354, 0.035, 5.944], [4.461, 8.686, 12.34], [2.321, 7.546, 5.907], [9.415, 1.963, 17.692], [2.635, 0.092, 19.979], [3.755, 3.799, 23.614], [6.2, 7.294, 23.662], [5.174, 2.238, 19.379], [6.52, 5.542, 21.85], [7.637, 0.294, 22.13], [8.737, 8.839, 17.383], [3.799, 5.539, 21.654], [4.231, 4.498, 17.698], [5.58, 10.042, 18.497], [9.054, 9.041, 21.653], [7.638, 3.793, 22.136], [9.008, 7.294, 23.611], [3.754, 0.295, 23.605], [2.388, 7.291, 22.132], [6.195, 0.289, 23.655], [9.91, 4.611, 15.76], [0.993, 1.995, 19.149], [4.085, 7.236, 15.311], [8.066, 6.978, 16.883], [0.885, 3.337, 16.349], [9.002, 0.296, 23.606], [7.854, 0.389, 19.81], [0.858, 1.317, 17.285], [10.302, 5.542, 23.239], [10.322, 4.377, 19.606], [2.389, 3.793, 22.136], [5.053, 9.04, 23.233], [6.519, 2.044, 21.848], [1.274, 9.042, 21.852], [3.43, 9.08, 16.113], [2.086, 10.063, 17.211], [6.199, 3.789, 23.665], [3.593, 8.148, 17.964], [9.047, 2.047, 21.654], [5.051, 5.54, 23.241], [2.385, 0.294, 22.134], [3.798, 2.05, 21.655], [6.207, 4.0, 18.762], [7.64, 7.291, 22.135], [9.075, 9.11, 19.417], [1.27, 5.541, 21.845], [0.6, 5.842, 14.672], [8.179, 8.386, 15.001], [6.848, 5.17, 17.277], [3.172, 1.971, 19.445], [9.006, 3.799, 23.611], [3.802, 9.039, 21.649], [1.268, 2.042, 21.844], [9.616, 5.762, 17.414], [0.088, 7.602, 19.215], [8.602, 3.276, 15.408], [7.709, 3.648, 19.962], [1.835, 9.003, 19.035], [7.503, 7.747, 19.437], [10.301, 9.041, 23.241], [3.363, 5.633, 19.473], [0.95, 7.29, 23.661], [0.944, 0.294, 23.663], [5.05, 2.042, 23.24], [6.046, 7.492, 16.905], [0.949, 3.79, 23.662], [2.77, 3.82, 20.052], [3.758, 7.293, 23.604], [5.596, 8.109, 18.776], [10.3, 2.042, 23.238], [5.096, 5.633, 16.224], [10.4, -0.06, 15.544], [9.622, 2.631, 19.634], [6.524, 9.04, 21.842], [9.048, 5.544, 21.653], [7.367, 7.103, 13.652], [2.482, 4.004, 16.958], [8.066, 2.055, 16.486], [6.833, 2.368, 17.685], [2.424, 6.392, 14.204], [4.152, 0.102, 15.12], [2.485, 7.298, 20.058], [0.776, 9.814, 14.136], [1.916, 8.515, 14.821], [5.284, 6.09, 19.353], [2.818, 2.259, 17.455], [6.031, 4.879, 14.621], [1.839, 5.427, 18.019], [0.247, 5.848, 18.792], [7.619, 0.537, 15.896], [5.986, 0.116, 13.257], [0.14, -0.337, 18.806], [1.548, 0.6, 13.278], [8.766, 9.818, 15.876], [3.169, 4.878, 15.474], [6.418, 1.018, 18.842]]}, "run_times": ["melt and quench of 2 cells with the learned potential PET-MAD, 64 runs (165 atoms): 3,810 to 7,407 s each on 4 vCPUs (AMD EPYC).", "r²SCAN relaxation, 127 runs (165 atoms): 298 to 1,766 s each on 16 vCPUs (AMD EPYC, Intel Xeon).", "HSE06 single point, 4 runs (165 atoms): 636 to 881 s each on 16 vCPUs (AMD EPYC, Intel Xeon)."]}